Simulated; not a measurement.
{"formula": "Ag2Sn3Se4", "space_group": "C2/m", "property": "relaxed structure and formation energy", "method": {"name": "r²SCAN+rVV10", "program": "dft", "known_error": "On compounds with a large volume per atom in our tests, it missed measured formation enthalpies by 0.06 eV per atom and volumes by 1.7% on average. Its competing phases and elements may have used any of our builds. Put on one zero, their energies agreed within 0.13 meV per atom in nine of ten, but about one magnetic run in fifty ended in another state."}, "notes": ["A learned potential took the relaxation's first steps, and DFT finished it. No distortion of lower symmetry was looked for, except any that an order of spins or orbitals brings, so the crystal may be unstable against one.", "The values with spin–orbit coupling rest on a further run, with no atom moved. All the others leave it out.", "The hull is built from a list of measured and predicted phases of these elements, in the same method. Most of those were relaxed by a learned potential and then loosely by DFT, which in a few left the potential's cell as it was.", "In our tests the cohesive energies of 22 transition metals missed by 0.4 eV per atom on average, and a compound carries its elements' errors in proportion.", "A label such as Sn1 counts that element's sites, in the structure's order.", "The formation energy is relative to fcc Ag, grey Sn and trigonal Se.", "Our list of phases has no other structure of this formula, so none was compared.", "r²SCAN+rVV10 puts Cu's and Ag's filled d levels too high, so such a compound's gap is typically 0.6 to 1.1 eV too narrow, and can close."], "caution": "Some of these results are doubtful; see the notes after them.", "structure": {"cell": {"a": 13.814, "b": 4.287, "c": 9.488, "beta": 127.76}, "sites": [["Ag", "4i", 0.3123, 0, 0.6225], ["Sn", "2a", 0, 0, 0], ["Sn", "4i", 0.3775, 0, 0.2548], ["Se", "4i", 0.0627, 0, 0.3623], ["Se", "4i", 0.317, 0, 0.9146]], "relaxed_in": "r²SCAN+rVV10", "before_relaxation": {"source": "a calculated one from the Alexandria database", "space_group": "C2/m", "cell": {"a": 14.044, "b": 4.33, "c": 9.688, "beta": 128.08}, "sites": [["Ag", "4i", 0.3132, 0, 0.626], ["Sn", "2a", 0, 0, 0], ["Sn", "4i", 0.3786, 0, 0.2519], ["Se", "4i", 0.064, 0, 0.3616], ["Se", "4i", 0.3155, 0, 0.9123]]}}, "values": {"formation_energy_eV_per_atom": -0.298, "energy_above_hull_meV_per_atom": 73, "cohesive_energy_eV_per_atom": 3.36, "band_gap_eV": 0.35, "gap_is_direct": false, "least_direct_gap_eV": 0.39, "density_g_per_cm3": 6.64, "volume_Å3_per_atom": 24.68, "magnetic_order": "none", "formation_energy_with_spin_orbit_eV_per_atom": -0.289, "band_gap_with_spin_orbit_eV": 0.33, "least_direct_gap_with_spin_orbit_eV": 0.37, "dimensions_of_bonding": 3, "is_polar": false, "nearest_neighbours_Å": {"Ag–Se": 2.7, "Sn–Se": 2.8}, "neighbours": {"Ag": "4 Se (2 at 2.70, 1 at 2.73 and 1 at 2.75 Å), 2 Ag at 2.84 Å and 2 Sn at 3.57 Å [AgSe₄ tetrahedron, angles 99 to 117°]", "Sn1": "6 Se (2 at 2.99 and 4 at 3.02 Å) and 4 Ag at 3.57 Å [SnSe₆ octahedron, angles 85 to 95°]", "Sn2": "5 Se (1 at 2.80, 2 at 3.00 and 2 at 3.02 Å)", "Se1": "3 Ag (2 at 2.70 and 1 at 2.75 Å) and 3 Sn (1 at 2.99 and 2 at 3.00 Å)", "Se2": "1 Ag at 2.73 Å and 5 Sn (1 at 2.80 and 4 at 3.02 Å)"}, "shortest_distances_of_other_pairs_Å": {"Sn–Sn": 3.72}, "lowest_mixture_of_other_formulas": [{"formula": "SnSe", "space_group": "Pnma", "share_of_atoms": 0.444, "formation_energy_eV_per_atom": -0.478, "structure_is_from": "the Materials Project"}, {"formula": "AgSnSe2", "space_group": "R-3m", "share_of_atoms": 0.444, "formation_energy_eV_per_atom": -0.357, "structure_is_from": "the Materials Project"}, {"formula": "Ag", "share_of_atoms": 0.111}], "energy_above_that_mixture_meV_per_atom": 73}, "notes_on_the_results": {"notes": ["With a gap as narrow as this crystal's, r²SCAN+rVV10 can put the wrong valley lowest, as it does in Ge.", "Through its 4 Se, Ag shares edges with 2 Ag and 3 Sn, and corners with 2 Ag (Ag–Se–Ag 105°) and 8 Sn. Through its 6 Se, Sn1 shares edges with 4 Ag and 8 Sn, and corners with 2 Ag and 4 Sn (Sn–Se–Sn 167°). Through its 5 Se, Sn2 shares edges with 1 Ag and 7 Sn, and corners with 7 Ag and 2 Sn (Sn–Se–Sn 167°).", "The relaxed crystal is itself among the listed phases, one from Alexandria.", "No moments survive from a start with parallel spins.", "The band gap is indirect, from a point near k = (0.89, 0, −0.36) to a point near k = (0.91, 0, −0.51). At their nearest, the two edges' k-points lie 0.10 Å⁻¹ apart. The least direct gap lies at a point near k = (0.95, 0, −0.53). Here k is in the reciprocal axes of the conventional cell."]}, "run_times": {"relaxation_and_ground_state": ["The learned potential PET-MAD, first guess at the structure, which DFT may not use (9 atoms): 16 s on 4 vCPUs (AMD EPYC).", "r²SCAN+rVV10 single point, 3 runs (9 atoms): from 11 s (60 k-points) to 19 s (192 k-points) on 4 vCPUs (AMD EPYC), summing to 46 s.", "r²SCAN+rVV10 single point (9 atoms, 200 k-points): 10 s on 16 vCPUs (AMD EPYC).", "r²SCAN+rVV10 relaxation (9 atoms, 81 k-points, 7 steps): 14 s on 16 vCPUs (AMD EPYC).", "r²SCAN+rVV10 single point with band energies, 3 runs (9 atoms, 120 k-points): from 8 s (bands at 51 k-points) to 17 s (bands at 169 k-points) on 16 vCPUs (AMD EPYC), summing to 34 s.", "r²SCAN+rVV10 single point with band energies, 2 runs (9 atoms, 120 k-points): 13 s (bands at 10 k-points) and 15 s (bands at 20 k-points) on 4 vCPUs (AMD EPYC).", "r²SCAN+rVV10+SOC single point with band energies (9 atoms, 60 k-points, bands at 14 k-points): 19 s on 16 vCPUs (AMD EPYC).", "Together these used 27 vCPU-minutes."]}}